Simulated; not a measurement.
{"formula": "Ba4Ir3O10", "space_group": "P2_1/c", "property": "pair of antisites", "of": {"defect": "Ba and Ir on each other's sites", "charge": 0}, "method": {"name": "r²SCAN supercell, relaxed in a fixed cell", "program": "dft", "known_error": "It wasn't checked against measurement; in seven tests a larger cell changed it by up to 0.34 eV, and may change it by more where the two atoms aren't neighbours or leave their sites."}, "notes": ["An element's sites are numbered in the order in which the structure lists them.", "The values leave out spin–orbit coupling.", "The remaining notes are on the crystal's structure and ground state.", "Without a U, r²SCAN can turn an insulating oxide or halide with moments into a metal.", "r²SCAN can give a metal moments that are too large, or that the real one lacks, and can choose the wrong order."], "caution": "The crystal's structure or ground state is in some doubt; see the notes after the results.", "values": {"energy_to_exchange_two_nearby_atoms_eV": null}, "structure": {"cell": {"a": 7.273, "b": 13.118, "c": 5.786, "beta": 112.56}, "sites": [["Ba", "4e", 0.0834, 0.1373, 0.5355], ["Ba", "4e", 0.4843, 0.1104, 0.2381], ["Ir", "2a", 0, 0, 0], ["Ir", "4e", 0.2411, 0.6499, 0.6332], ["O", "4e", 0.0743, 0.151, 0.0224], ["O", "4e", 0.2224, 0.5256, 0.8393], ["O", "4e", 0.2114, 0.5416, 0.3661], ["O", "4e", 0.2364, 0.7272, 0.9319], ["O", "4e", 0.4697, 0.1493, 0.7297]], "relaxed_in": "r²SCAN", "starting_structure": "a measured one from the Crystallography Open Database"}, "ground_state": {"method": "r²SCAN", "program": "dft", "energy_above_hull_meV_per_atom": 0, "magnetic_order": "ferromagnetic", "kind_of_order_is_decided_in_this_method": false}, "notes_on_the_results": {"notes": ["Its energy isn't settled. It changes the moments of atoms over 5.1 Å away by up to 0.5 μB, so the supercell has left the crystal's magnetic state. In a supercell of 102 atoms that repeats every 10.9 Å, the calculation gave 4.35 eV for the exchange of Ba2–Ir2 (3.49 Å). The cell's net moment changed by −3.17 μB. A lone swap's energy in this crystal may be very different, so nothing here counts as a value. A learned potential (PET-OMat) gave DFT its first guess.", "The remaining notes are on the crystal's structure and ground state.", "The magnetic order is undecided, since the lowest states are too close to rank with confidence.", "Spin–orbit coupling takes the ground state's density of states at the Fermi level from 0.24 to 0.36 per eV per atom.", "Spin–orbit coupling takes the ground state's largest spin moment from 0.21 to 0.08 μB."]}, "run_times": {"this_property": ["The learned potential PET-OMat, relaxations of a supercell with an antisite pair (102 atoms, 10 defect positions): 4.2 min on 16 vCPUs (AMD EPYC).", "r²SCAN relaxation in a fixed cell, 6 runs (102 atoms, 12 k-points, spin-polarised): from 4.4 min (7 steps) to 17 min (24 steps) on 16 vCPUs (AMD EPYC), summing to 46 min.", "r²SCAN single point, 8 runs (spin-polarised): from 37 s (34 atoms, 36 k-points) to 2.9 min (102 atoms, 12 k-points) on 16 vCPUs (AMD EPYC), summing to 18 min.", "r²SCAN single point (102 atoms, 108 k-points, spin-polarised): 21 min on 32 vCPUs (Intel Xeon).", "Together these used 29 vCPU-hours.", "Its runs, timed or not, include those on the perfect crystal."]}}